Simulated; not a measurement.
{"formula": "Sr5Ga2As6", "space_group": "Pbam", "property": "relaxed structure and formation energy", "method": {"name": "r²SCAN+rVV10", "program": "dft"}, "notes": ["A learned potential took the relaxation's first steps, and DFT finished it. No distortion of lower symmetry was looked for, except any that an order of spins or orbitals brings, so the crystal may be unstable against one.", "The hull is built from a list of measured and predicted phases of these elements, in the same method. Most of those were relaxed by a learned potential and then loosely by DFT, which in a few left the potential's cell as it was.", "A label such as Sr1 counts that element's sites, in the structure's order.", "Our list of phases has no other structure of this formula, so none was compared."], "caution": "Some of these results are doubtful; see the notes after them.", "structure": {"cell": {"a": 11.981, "b": 13.714, "c": 4.259}, "sites": [["Sr", "2a", 0, 0, 0], ["Sr", "4g", 0.0861, 0.2545, 0], ["Sr", "4g", 0.1734, 0.5158, 0], ["Ga", "4h", 0.177, 0.7106, 0.5], ["As", "4g", 0.1622, 0.8121, 0], ["As", "4h", 0.0113, 0.4094, 0.5], ["As", "4h", 0.1587, 0.1, 0.5]], "relaxed_in": "r²SCAN+rVV10", "before_relaxation": {"source": "a calculated one from the Alexandria database", "space_group": "Pbam", "cell": {"a": 12.108, "b": 13.908, "c": 4.312}, "sites": [["Sr", "2a", 0, 0, 0], ["Sr", "4g", 0.0865, 0.2547, 0], ["Sr", "4g", 0.1733, 0.5176, 0], ["Ga", "4h", 0.177, 0.7118, 0.5], ["As", "4g", 0.1618, 0.8131, 0], ["As", "4h", 0.0118, 0.4096, 0.5], ["As", "4h", 0.158, 0.1005, 0.5]]}}, "values": {"formation_energy_eV_per_atom": -1.135, "energy_above_hull_meV_per_atom": 4, "cohesive_energy_eV_per_atom": 3.76, "band_gap_eV": 0.21, "gap_is_direct": true, "least_direct_gap_eV": 0.21, "density_g_per_cm3": 4.87, "volume_Å3_per_atom": 26.91, "magnetic_order": "none", "dimensions_of_bonding": 3, "is_polar": false, "nearest_neighbours_Å": {"Ga–As": 2.48, "As–As": 2.5, "Sr–As": 3.11}, "neighbours": {"Sr1": "6 As (4 at 3.17 and 2 at 3.23 Å) [SrAs₆ octahedron, angles 84 to 96°]", "Sr2": "6 As at 3.11 to 3.14 Å [SrAs₆ octahedron, angles 84 to 96°]", "Sr3": "7 As at 3.15 to 3.42 Å and 2 Ga at 3.42 Å [1 more As at 4.07 Å]", "Ga": "4 As (1 at 2.48, 2 at 2.55 and 1 at 2.79 Å) [GaAs₄ tetrahedron, uneven bonds, angles 105 to 113°]", "As1": "2 Ga at 2.55 Å (113° apart) and 4 Sr at 3.11 to 3.42 Å", "As2": "1 As at 2.50 Å, 1 Ga at 2.79 Å (As–As–Ga 120°) and 6 Sr (2 at 3.14, 2 at 3.23 and 2 at 3.24 Å)", "As3": "1 Ga at 2.48 Å and 6 Sr (2 at 3.13, 2 at 3.15 and 2 at 3.17 Å)"}, "shortest_distances_of_other_pairs_Å": {"Sr–Sr": 3.64}, "lowest_mixture_of_other_formulas": [{"formula": "Sr3Ga2As4", "space_group": "C2/c", "share_of_atoms": 0.462, "formation_energy_eV_per_atom": -1.06, "structure_is_from": "the Materials Project"}, {"formula": "Sr3GaAs3", "space_group": "Pnma", "share_of_atoms": 0.359, "formation_energy_eV_per_atom": -1.228, "structure_is_from": "the Materials Project"}, {"formula": "Sr3As4", "space_group": "Fdd2", "share_of_atoms": 0.179, "formation_energy_eV_per_atom": -1.163, "structure_is_from": "the Materials Project"}], "energy_above_that_mixture_meV_per_atom": 4}, "notes_on_the_results": {"notes": ["With a gap as narrow as this crystal's, r²SCAN+rVV10 can put the wrong valley lowest, as it does in Ge.", "Through its 6 As, Sr1 shares faces with 4 Sr, edges with 2 Sr, and corners with 10 Sr (Sr–As–Sr 126 to 142°) and 8 Ga. Through its 6 As, Sr2 shares faces with 2 Sr, edges with 4 Sr and 4 Ga, and corners with 12 Sr (Sr–As–Sr 126 to 152°). Through its 7 As, Sr3 shares faces with 5 Sr, edges with 4 Sr and 2 Ga, and corners with 9 Sr and 4 Ga. Through its 4 As, Ga shares edges with 6 Sr, and corners with 8 Sr and 2 Ga (Ga–As–Ga 113°).", "The formation energy is relative to fcc Sr (ferromagnetic in r²SCAN+rVV10, unlike the real metal; the moments lower that metal by about 8 meV per Sr atom), α-Ga and grey As.", "The relaxed crystal is itself among the listed phases, one built by analogy with a form of Ca₅Ga₂As₆.", "No moments survive from a start with parallel spins.", "The band gap is direct, at a point near k = (0, 0.41, 0). Here k is in the reciprocal axes of the conventional cell.", "In r²SCAN+rVV10, a gap as narrow as this crystal's is often half the real one, or less."], "on_the_method": {"known_error": "On compounds with a large volume per atom in our tests, it missed measured formation enthalpies by 0.06 eV per atom and volumes by 1.7% on average. Its competing phases and elements may have used any of our builds. Put on one zero, their energies agreed within 0.13 meV per atom in nine of ten, but about one magnetic run in fifty ended in another state."}}, "run_times": {"relaxation_and_ground_state": ["The learned potential PET-MAD, first guess at the structure, which DFT may not use (26 atoms): 15 s on 4 vCPUs (Intel Xeon).", "r²SCAN+rVV10 single point, 2 runs (26 atoms): 27 s (20 k-points, light settings) and 80 s (12 k-points, spin-polarised) on 4 vCPUs (Intel Xeon).", "r²SCAN+rVV10 single point, 2 runs (26 atoms): 14 s (56 k-points) and 20 s (20 k-points, spin-polarised, light settings) on 16 vCPUs.", "r²SCAN+rVV10 relaxation (26 atoms, 32 k-points, 6 steps): 31 s on 16 vCPUs (Intel Xeon).", "r²SCAN+rVV10 single point with band energies, 4 runs (26 atoms, 40 k-points): from 13 s (bands at 14 k-points) to 29 s (bands at 70 k-points) on 16 vCPUs (AMD EPYC), summing to 77 s.", "Together these used 46 vCPU-minutes."]}}